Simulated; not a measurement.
{"formula": "Ba6Mg7F26", "space_group": "Immm", "property": "shifts of the vibrations at Γ with pressure", "method": {"name": "harmonic modes at Γ, from force constants by perturbation theory in r²SCAN, in cells with 2% less and more volume, with the shape and atoms relaxed", "program": "The DFT code, with our own scripts for the modes and their slopes", "known_error": "In our tests on 14 insulators without moments, half of 62 measured slopes, all under 10 cm⁻¹ per GPa, were met within 0.4, and nine in ten within 1.1."}, "notes": ["A Grüneisen parameter is −d ln ν/d ln V, and a slope is that times the frequency over the bulk modulus, both at zero pressure and 0 K.", "Under 50 cm⁻¹ neither a Grüneisen parameter nor a slope counts as a value, since a small error in the forces can change them much.", "In our tests, two codes' Grüneisen parameters differed by up to 0.15 for lines above 170 cm⁻¹, and mostly by up to 0.4 for those from 90 to 150, and none under 90 was compared. For a line near 90 cm⁻¹ that pressure softens fast, they were −5.9 and −4.4.", "Polar modes are taken at their transverse frequencies.", "The remaining notes are on the crystal's structure and ground state.", "The gap of a halide in r²SCAN is typically 25 to 35% too narrow, by our tests."], "caution": "Some of these results are doubtful; see the notes after them.", "values": {"highest_mode_slope_cm-1_per_GPa": 5.2, "highest_mode_gruneisen_parameter": 0.68, "least_gruneisen_parameter_of_modes_from_50_cm-1": 0.51, "modes": [{"frequency_cm-1": 9, "symmetry": "B3g", "allowed_in": "Raman", "gruneisen_parameter": null, "slope_cm-1_per_GPa": null, "kinetic_energy_and_motion": "F 53%, Ba 37%"}, {"frequency_cm-1": 47, "symmetry": "B3g", "allowed_in": "Raman", "gruneisen_parameter": null, "slope_cm-1_per_GPa": null, "kinetic_energy_and_motion": "Ba 53%, F 47%"}, {"frequency_cm-1": 60, "symmetry": "Au", "allowed_in": "neither Raman nor infrared", "gruneisen_parameter": 5.6, "slope_cm-1_per_GPa": 4.7, "kinetic_energy_and_motion": "Ba 79%, F 21%"}, {"frequency_cm-1": 66, "symmetry": "B1g", "allowed_in": "Raman", "gruneisen_parameter": 7.0, "slope_cm-1_per_GPa": 6.3, "kinetic_energy_and_motion": "F 86%"}, {"frequency_cm-1": 67, "symmetry": "B2g", "allowed_in": "Raman", "gruneisen_parameter": 8.3, "slope_cm-1_per_GPa": 7.7, "kinetic_energy_and_motion": "F 59%, Ba 40%"}, {"frequency_cm-1": 70, "symmetry": "B2u", "allowed_in": "infrared", "gruneisen_parameter": 1.8, "slope_cm-1_per_GPa": 1.7, "kinetic_energy_and_motion": "Ba 71%, F 26%"}, {"frequency_cm-1": 71, "symmetry": "B1u", "allowed_in": "infrared", "gruneisen_parameter": 2.3, "slope_cm-1_per_GPa": 2.3, "kinetic_energy_and_motion": "Ba 77%, F 17%"}, {"frequency_cm-1": 71, "symmetry": "B3u", "allowed_in": "infrared", "gruneisen_parameter": 4.3, "slope_cm-1_per_GPa": 4.2, "kinetic_energy_and_motion": "Ba 71%, F 27%"}, {"frequency_cm-1": 72, "symmetry": "Ag", "allowed_in": "Raman", "gruneisen_parameter": 2.4, "slope_cm-1_per_GPa": 2.4, "kinetic_energy_and_motion": "Ba 90%"}, {"frequency_cm-1": 81, "symmetry": "B2g", "allowed_in": "Raman", "gruneisen_parameter": 1.8, "slope_cm-1_per_GPa": 2.1, "kinetic_energy_and_motion": "Ba 88%"}, {"frequency_cm-1": 85, "symmetry": "B2u", "allowed_in": "infrared", "gruneisen_parameter": 3.6, "slope_cm-1_per_GPa": 4.3, "kinetic_energy_and_motion": "Ba 48%, F 39%"}, {"frequency_cm-1": 93, "symmetry": "B1g", "allowed_in": "Raman", "gruneisen_parameter": 3.0, "slope_cm-1_per_GPa": 3.9, "kinetic_energy_and_motion": "Ba 80%, F 19%"}, {"frequency_cm-1": 94, "symmetry": "B3g", "allowed_in": "Raman", "gruneisen_parameter": 3.2, "slope_cm-1_per_GPa": 4.2, "kinetic_energy_and_motion": "Ba 62%, F 37%"}, {"frequency_cm-1": 96, "symmetry": "B2g", "allowed_in": "Raman", "gruneisen_parameter": 3.2, "slope_cm-1_per_GPa": 4.3, "kinetic_energy_and_motion": "F 53%, Ba 43%"}, {"frequency_cm-1": 97, "symmetry": "B1u", "allowed_in": "infrared", "gruneisen_parameter": 3.0, "slope_cm-1_per_GPa": 4.0, "kinetic_energy_and_motion": "Ba 63%, F 30%"}, {"frequency_cm-1": 99, "symmetry": "Au", "allowed_in": "neither Raman nor infrared", "gruneisen_parameter": 3.9, "slope_cm-1_per_GPa": 5.3, "kinetic_energy_and_motion": "F 84%, Ba 16%"}, {"frequency_cm-1": 100, "symmetry": "B3u", "allowed_in": "infrared", "gruneisen_parameter": 1.9, "slope_cm-1_per_GPa": 2.6, "kinetic_energy_and_motion": "F 43%, Ba 35%, Mg 22%"}, {"frequency_cm-1": 101, "symmetry": "Ag", "allowed_in": "Raman", "gruneisen_parameter": 2.4, "slope_cm-1_per_GPa": 3.3, "kinetic_energy_and_motion": "Ba 97%"}, {"frequency_cm-1": 114, "symmetry": "B1u", "allowed_in": "infrared", "gruneisen_parameter": 3.7, "slope_cm-1_per_GPa": 5.9, "kinetic_energy_and_motion": "F 48%, Ba 35%, Mg 16%"}, {"frequency_cm-1": 117, "symmetry": "B3u", "allowed_in": "infrared", "gruneisen_parameter": 2.4, "slope_cm-1_per_GPa": 3.9, "kinetic_energy_and_motion": "F 73%"}, {"frequency_cm-1": 117, "symmetry": "B3g", "allowed_in": "Raman", "gruneisen_parameter": 1.0, "slope_cm-1_per_GPa": 1.6, "kinetic_energy_and_motion": "Ba 77%, F 22%"}, {"frequency_cm-1": 123, "symmetry": "B2u", "allowed_in": "infrared", "gruneisen_parameter": 1.9, "slope_cm-1_per_GPa": 3.2, "kinetic_energy_and_motion": "Ba 55%, F 43%"}, {"frequency_cm-1": 123, "symmetry": "B1g", "allowed_in": "Raman", "gruneisen_parameter": 2.8, "slope_cm-1_per_GPa": 4.7, "kinetic_energy_and_motion": "F 90%"}, {"frequency_cm-1": 126, "symmetry": "B3g", "allowed_in": "Raman", "gruneisen_parameter": 2.9, "slope_cm-1_per_GPa": 5.0, "kinetic_energy_and_motion": "Ba 54%, F 44%"}, {"frequency_cm-1": 130, "symmetry": "Ag", "allowed_in": "Raman", "gruneisen_parameter": 1.4, "slope_cm-1_per_GPa": 2.5, "kinetic_energy_and_motion": "Ba 94%"}, {"frequency_cm-1": 131, "symmetry": "B1u", "allowed_in": "infrared", "gruneisen_parameter": 2.3, "slope_cm-1_per_GPa": 4.1, "kinetic_energy_and_motion": "Ba 61%, F 28%"}, {"frequency_cm-1": 140, "symmetry": "B2u", "allowed_in": "infrared", "gruneisen_parameter": 1.6, "slope_cm-1_per_GPa": 3.2, "kinetic_energy_and_motion": "F 56%, Ba 35%"}, {"frequency_cm-1": 150, "symmetry": "B3u", "allowed_in": "infrared", "gruneisen_parameter": 1.5, "slope_cm-1_per_GPa": 3.1, "kinetic_energy_and_motion": "F 84%"}, {"frequency_cm-1": 156, "symmetry": "Au", "allowed_in": "neither Raman nor infrared", "gruneisen_parameter": 3.0, "slope_cm-1_per_GPa": 6.4, "kinetic_energy_and_motion": "F 96%"}, {"frequency_cm-1": 158, "symmetry": "B2g", "allowed_in": "Raman", "gruneisen_parameter": 1.7, "slope_cm-1_per_GPa": 3.8, "kinetic_energy_and_motion": "F 83%"}, {"frequency_cm-1": 163, "symmetry": "B2u", "allowed_in": "infrared", "gruneisen_parameter": 1.6, "slope_cm-1_per_GPa": 3.6, "kinetic_energy_and_motion": "F 75%"}, {"frequency_cm-1": 165, "symmetry": "B1g", "allowed_in": "Raman", "gruneisen_parameter": 2.5, "slope_cm-1_per_GPa": 5.6, "kinetic_energy_and_motion": "F 97%"}, {"frequency_cm-1": 166, "symmetry": "B3u", "allowed_in": "infrared", "gruneisen_parameter": 2.1, "slope_cm-1_per_GPa": 4.9, "kinetic_energy_and_motion": "F 87%"}, {"frequency_cm-1": 173, "symmetry": "B3g", "allowed_in": "Raman", "gruneisen_parameter": 1.64, "slope_cm-1_per_GPa": 4.0, "kinetic_energy_and_motion": "F 93%"}, {"frequency_cm-1": 174, "symmetry": "B2u", "allowed_in": "infrared", "gruneisen_parameter": 0.75, "slope_cm-1_per_GPa": 1.8, "kinetic_energy_and_motion": "F 93%"}, {"frequency_cm-1": 179, "symmetry": "B2g", "allowed_in": "Raman", "gruneisen_parameter": 1.58, "slope_cm-1_per_GPa": 3.9, "kinetic_energy_and_motion": "F 70%, Mg 17%"}, {"frequency_cm-1": 186, "symmetry": "B3g", "allowed_in": "Raman", "gruneisen_parameter": 0.59, "slope_cm-1_per_GPa": 1.5, "kinetic_energy_and_motion": "F 88%"}, {"frequency_cm-1": 189, "symmetry": "Ag", "allowed_in": "Raman", "gruneisen_parameter": 1.56, "slope_cm-1_per_GPa": 4.1, "kinetic_energy_and_motion": "F 76%"}, {"frequency_cm-1": 194, "symmetry": "B2u", "allowed_in": "infrared", "gruneisen_parameter": 1.66, "slope_cm-1_per_GPa": 4.5, "kinetic_energy_and_motion": "F 84%"}, {"frequency_cm-1": 194, "symmetry": "B1u", "allowed_in": "infrared", "gruneisen_parameter": 1.03, "slope_cm-1_per_GPa": 2.8, "kinetic_energy_and_motion": "F 73%, Mg 27%"}, {"frequency_cm-1": 197, "symmetry": "B2g", "allowed_in": "Raman", "gruneisen_parameter": 1.3, "slope_cm-1_per_GPa": 3.6, "kinetic_energy_and_motion": "F 91%"}, {"frequency_cm-1": 197, "symmetry": "B3u", "allowed_in": "infrared", "gruneisen_parameter": 1.67, "slope_cm-1_per_GPa": 4.6, "kinetic_energy_and_motion": "F 85%"}, {"frequency_cm-1": 202, "symmetry": "B1g", "allowed_in": "Raman", "gruneisen_parameter": 1.31, "slope_cm-1_per_GPa": 3.7, "kinetic_energy_and_motion": "F 81%"}, {"frequency_cm-1": 204, "symmetry": "Au", "allowed_in": "neither Raman nor infrared", "gruneisen_parameter": 1.31, "slope_cm-1_per_GPa": 3.7, "kinetic_energy_and_motion": "F 99%"}, {"frequency_cm-1": 209, "symmetry": "B3g", "allowed_in": "Raman", "gruneisen_parameter": 0.65, "slope_cm-1_per_GPa": 1.9, "kinetic_energy_and_motion": "F 81%, Mg 18%"}, {"frequency_cm-1": 209, "symmetry": "Ag", "allowed_in": "Raman", "gruneisen_parameter": 1.72, "slope_cm-1_per_GPa": 5.0, "kinetic_energy_and_motion": "F 67%, Mg 31%"}, {"frequency_cm-1": 216, "symmetry": "B3u", "allowed_in": "infrared", "gruneisen_parameter": 1.43, "slope_cm-1_per_GPa": 4.3, "kinetic_energy_and_motion": "F 88%"}, {"frequency_cm-1": 216, "symmetry": "B2g", "allowed_in": "Raman", "gruneisen_parameter": 1.36, "slope_cm-1_per_GPa": 4.1, "kinetic_energy_and_motion": "F 92%"}, {"frequency_cm-1": 217, "symmetry": "B3g", "allowed_in": "Raman", "gruneisen_parameter": 0.68, "slope_cm-1_per_GPa": 2.0, "kinetic_energy_and_motion": "F 91%"}, {"frequency_cm-1": 218, "symmetry": "Au", "allowed_in": "neither Raman nor infrared", "gruneisen_parameter": 1.49, "slope_cm-1_per_GPa": 4.5, "kinetic_energy_and_motion": "F 100%"}, {"frequency_cm-1": 220, "symmetry": "B2u", "allowed_in": "infrared", "gruneisen_parameter": 0.92, "slope_cm-1_per_GPa": 2.8, "kinetic_energy_and_motion": "F 88%"}, {"frequency_cm-1": 222, "symmetry": "B1g", "allowed_in": "Raman", "gruneisen_parameter": 1.45, "slope_cm-1_per_GPa": 4.5, "kinetic_energy_and_motion": "F 93%"}, {"frequency_cm-1": 233, "symmetry": "B3u", "allowed_in": "infrared", "gruneisen_parameter": 1.3, "slope_cm-1_per_GPa": 4.2, "kinetic_energy_and_motion": "F 90%"}, {"frequency_cm-1": 236, "symmetry": "Ag", "allowed_in": "Raman", "gruneisen_parameter": 1.04, "slope_cm-1_per_GPa": 3.4, "kinetic_energy_and_motion": "F 88%"}, {"frequency_cm-1": 236, "symmetry": "B1u", "allowed_in": "infrared", "gruneisen_parameter": 1.04, "slope_cm-1_per_GPa": 3.4, "kinetic_energy_and_motion": "F 79%, Mg 19%"}, {"frequency_cm-1": 240, "symmetry": "B1u", "allowed_in": "infrared", "gruneisen_parameter": 1.99, "slope_cm-1_per_GPa": 6.6, "kinetic_energy_and_motion": "F 65%, Mg 34%"}, {"frequency_cm-1": 243, "symmetry": "B3g", "allowed_in": "Raman", "gruneisen_parameter": 1.26, "slope_cm-1_per_GPa": 4.2, "kinetic_energy_and_motion": "F 95%"}, {"frequency_cm-1": 247, "symmetry": "B1g", "allowed_in": "Raman", "gruneisen_parameter": 0.71, "slope_cm-1_per_GPa": 2.4, "kinetic_energy_and_motion": "F 55%, Mg 44%"}, {"frequency_cm-1": 255, "symmetry": "Au", "allowed_in": "neither Raman nor infrared", "gruneisen_parameter": 1.19, "slope_cm-1_per_GPa": 4.2, "kinetic_energy_and_motion": "F 100%"}, {"frequency_cm-1": 258, "symmetry": "B2u", "allowed_in": "infrared", "gruneisen_parameter": 0.89, "slope_cm-1_per_GPa": 3.2, "kinetic_energy_and_motion": "F 81%, Mg 19%"}, {"frequency_cm-1": 266, "symmetry": "B2g", "allowed_in": "Raman", "gruneisen_parameter": 0.81, "slope_cm-1_per_GPa": 3.0, "kinetic_energy_and_motion": "F 92%"}, {"frequency_cm-1": 270, "symmetry": "B2g", "allowed_in": "Raman", "gruneisen_parameter": 0.95, "slope_cm-1_per_GPa": 3.6, "kinetic_energy_and_motion": "F 71%, Mg 29%"}, {"frequency_cm-1": 274, "symmetry": "B2u", "allowed_in": "infrared", "gruneisen_parameter": 0.51, "slope_cm-1_per_GPa": 1.9, "kinetic_energy_and_motion": "F 62%, Mg 37%"}, {"frequency_cm-1": 275, "symmetry": "Ag", "allowed_in": "Raman", "gruneisen_parameter": 1.9, "slope_cm-1_per_GPa": 7.2, "kinetic_energy_and_motion": "F 60%, Mg 40%; stretches Mg–F"}, {"frequency_cm-1": 276, "symmetry": "B1u", "allowed_in": "infrared", "gruneisen_parameter": 0.86, "slope_cm-1_per_GPa": 3.3, "kinetic_energy_and_motion": "F 86%"}, {"frequency_cm-1": 278, "symmetry": "Ag", "allowed_in": "Raman", "gruneisen_parameter": 0.64, "slope_cm-1_per_GPa": 2.5, "kinetic_energy_and_motion": "F 89%"}, {"frequency_cm-1": 285, "symmetry": "B3g", "allowed_in": "Raman", "gruneisen_parameter": 0.71, "slope_cm-1_per_GPa": 2.8, "kinetic_energy_and_motion": "F 94%"}, {"frequency_cm-1": 292, "symmetry": "B2g", "allowed_in": "Raman", "gruneisen_parameter": 1.23, "slope_cm-1_per_GPa": 5.0, "kinetic_energy_and_motion": "F 98%"}, {"frequency_cm-1": 293, "symmetry": "B3g", "allowed_in": "Raman", "gruneisen_parameter": 0.77, "slope_cm-1_per_GPa": 3.1, "kinetic_energy_and_motion": "F 81%, Mg 18%"}, {"frequency_cm-1": 294, "symmetry": "B2u", "allowed_in": "infrared", "gruneisen_parameter": 0.66, "slope_cm-1_per_GPa": 2.7, "kinetic_energy_and_motion": "F 71%, Mg 28%"}, {"frequency_cm-1": 294, "symmetry": "B3u", "allowed_in": "infrared", "gruneisen_parameter": 0.97, "slope_cm-1_per_GPa": 4.0, "kinetic_energy_and_motion": "F 75%, Mg 25%"}, {"frequency_cm-1": 301, "symmetry": "B1u", "allowed_in": "infrared", "gruneisen_parameter": 0.78, "slope_cm-1_per_GPa": 3.3, "kinetic_energy_and_motion": "F 91%"}, {"frequency_cm-1": 304, "symmetry": "Ag", "allowed_in": "Raman", "gruneisen_parameter": 1.29, "slope_cm-1_per_GPa": 5.4, "kinetic_energy_and_motion": "F 87%"}, {"frequency_cm-1": 306, "symmetry": "B1u", "allowed_in": "infrared", "gruneisen_parameter": 0.76, "slope_cm-1_per_GPa": 3.2, "kinetic_energy_and_motion": "F 79%, Mg 21%"}, {"frequency_cm-1": 311, "symmetry": "B2g", "allowed_in": "Raman", "gruneisen_parameter": 0.81, "slope_cm-1_per_GPa": 3.5, "kinetic_energy_and_motion": "F 74%, Mg 24%"}, {"frequency_cm-1": 321, "symmetry": "B3u", "allowed_in": "infrared", "gruneisen_parameter": 0.61, "slope_cm-1_per_GPa": 2.7, "kinetic_energy_and_motion": "F 54%, Mg 45%"}, {"frequency_cm-1": 323, "symmetry": "B2u", "allowed_in": "infrared", "gruneisen_parameter": 0.8, "slope_cm-1_per_GPa": 3.6, "kinetic_energy_and_motion": "F 90%"}, {"frequency_cm-1": 325, "symmetry": "Au", "allowed_in": "neither Raman nor infrared", "gruneisen_parameter": 1.73, "slope_cm-1_per_GPa": 7.8, "kinetic_energy_and_motion": "F 99%; stretches Mg–F"}, {"frequency_cm-1": 330, "symmetry": "B1g", "allowed_in": "Raman", "gruneisen_parameter": 1.66, "slope_cm-1_per_GPa": 7.6, "kinetic_energy_and_motion": "F 100%; stretches Mg–F"}, {"frequency_cm-1": 336, "symmetry": "B3u", "allowed_in": "infrared", "gruneisen_parameter": 0.87, "slope_cm-1_per_GPa": 4.0, "kinetic_energy_and_motion": "F 80%, Mg 20%; stretches Mg–F"}, {"frequency_cm-1": 336, "symmetry": "B1u", "allowed_in": "infrared", "gruneisen_parameter": 0.98, "slope_cm-1_per_GPa": 4.6, "kinetic_energy_and_motion": "F 95%"}, {"frequency_cm-1": 337, "symmetry": "Ag", "allowed_in": "Raman", "gruneisen_parameter": 1.0, "slope_cm-1_per_GPa": 4.7, "kinetic_energy_and_motion": "F 86%"}, {"frequency_cm-1": 338, "symmetry": "B3g", "allowed_in": "Raman", "gruneisen_parameter": 0.82, "slope_cm-1_per_GPa": 3.8, "kinetic_energy_and_motion": "F 92%"}, {"frequency_cm-1": 346, "symmetry": "B2u", "allowed_in": "infrared", "gruneisen_parameter": 0.76, "slope_cm-1_per_GPa": 3.7, "kinetic_energy_and_motion": "F 75%, Mg 22%"}, {"frequency_cm-1": 347, "symmetry": "Ag", "allowed_in": "Raman", "gruneisen_parameter": 0.84, "slope_cm-1_per_GPa": 4.1, "kinetic_energy_and_motion": "F 92%"}, {"frequency_cm-1": 351, "symmetry": "B1g", "allowed_in": "Raman", "gruneisen_parameter": 1.2, "slope_cm-1_per_GPa": 5.9, "kinetic_energy_and_motion": "F 98%; stretches Mg–F"}, {"frequency_cm-1": 379, "symmetry": "Ag", "allowed_in": "Raman", "gruneisen_parameter": 0.56, "slope_cm-1_per_GPa": 2.9, "kinetic_energy_and_motion": "F 83%, Mg 16%"}, {"frequency_cm-1": 379, "symmetry": "B2u", "allowed_in": "infrared", "gruneisen_parameter": 0.76, "slope_cm-1_per_GPa": 4.0, "kinetic_energy_and_motion": "F 80%, Mg 20%; stretches Mg–F"}, {"frequency_cm-1": 386, "symmetry": "B3u", "allowed_in": "infrared", "gruneisen_parameter": 1.13, "slope_cm-1_per_GPa": 6.1, "kinetic_energy_and_motion": "F 77%, Mg 23%; stretches Mg–F"}, {"frequency_cm-1": 394, "symmetry": "B1u", "allowed_in": "infrared", "gruneisen_parameter": 2.78, "slope_cm-1_per_GPa": 15.2, "kinetic_energy_and_motion": "F 63%, Mg 37%; stretches Mg–F"}, {"frequency_cm-1": 397, "symmetry": "Ag", "allowed_in": "Raman", "gruneisen_parameter": 1.05, "slope_cm-1_per_GPa": 5.8, "kinetic_energy_and_motion": "F 93%; stretches Mg–F"}, {"frequency_cm-1": 407, "symmetry": "B1g", "allowed_in": "Raman", "gruneisen_parameter": 1.18, "slope_cm-1_per_GPa": 6.7, "kinetic_energy_and_motion": "Mg 86%; stretches Mg–F"}, {"frequency_cm-1": 412, "symmetry": "B1u", "allowed_in": "infrared", "gruneisen_parameter": 1.21, "slope_cm-1_per_GPa": 6.9, "kinetic_energy_and_motion": "F 81%, Mg 19%; stretches Mg–F"}, {"frequency_cm-1": 422, "symmetry": "B2g", "allowed_in": "Raman", "gruneisen_parameter": 1.3, "slope_cm-1_per_GPa": 7.6, "kinetic_energy_and_motion": "F 67%, Mg 33%; stretches Mg–F"}, {"frequency_cm-1": 427, "symmetry": "B3u", "allowed_in": "infrared", "gruneisen_parameter": 1.23, "slope_cm-1_per_GPa": 7.3, "kinetic_energy_and_motion": "Mg 58%, F 41%; stretches Mg–F"}, {"frequency_cm-1": 432, "symmetry": "B2u", "allowed_in": "infrared", "gruneisen_parameter": 0.83, "slope_cm-1_per_GPa": 5.0, "kinetic_energy_and_motion": "Mg 76%, F 24%; stretches Mg–F"}, {"frequency_cm-1": 434, "symmetry": "Ag", "allowed_in": "Raman", "gruneisen_parameter": 1.27, "slope_cm-1_per_GPa": 7.7, "kinetic_energy_and_motion": "F 93%; stretches Mg–F"}, {"frequency_cm-1": 447, "symmetry": "B3u", "allowed_in": "infrared", "gruneisen_parameter": 1.07, "slope_cm-1_per_GPa": 6.6, "kinetic_energy_and_motion": "Mg 50%, F 50%; stretches Mg–F"}, {"frequency_cm-1": 451, "symmetry": "B2u", "allowed_in": "infrared", "gruneisen_parameter": 1.28, "slope_cm-1_per_GPa": 8.0, "kinetic_energy_and_motion": "F 68%, Mg 32%; stretches Mg–F"}, {"frequency_cm-1": 464, "symmetry": "Ag", "allowed_in": "Raman", "gruneisen_parameter": 1.58, "slope_cm-1_per_GPa": 10.2, "kinetic_energy_and_motion": "F 84%, Mg 15%; stretches Mg–F"}, {"frequency_cm-1": 464, "symmetry": "B3u", "allowed_in": "infrared", "gruneisen_parameter": 1.27, "slope_cm-1_per_GPa": 8.2, "kinetic_energy_and_motion": "Mg 56%, F 43%; stretches Mg–F"}, {"frequency_cm-1": 469, "symmetry": "B2g", "allowed_in": "Raman", "gruneisen_parameter": 1.21, "slope_cm-1_per_GPa": 7.9, "kinetic_energy_and_motion": "Mg 59%, F 41%; stretches Mg–F"}, {"frequency_cm-1": 472, "symmetry": "B1g", "allowed_in": "Raman", "gruneisen_parameter": 1.57, "slope_cm-1_per_GPa": 10.3, "kinetic_energy_and_motion": "F 68%, Mg 32%; stretches Mg–F"}, {"frequency_cm-1": 475, "symmetry": "B2u", "allowed_in": "infrared", "gruneisen_parameter": 1.18, "slope_cm-1_per_GPa": 7.8, "kinetic_energy_and_motion": "Mg 51%, F 49%; stretches Mg–F"}, {"frequency_cm-1": 476, "symmetry": "B3u", "allowed_in": "infrared", "gruneisen_parameter": 1.26, "slope_cm-1_per_GPa": 8.3, "kinetic_energy_and_motion": "F 70%, Mg 30%; stretches Mg–F"}, {"frequency_cm-1": 476, "symmetry": "Ag", "allowed_in": "Raman", "gruneisen_parameter": 0.93, "slope_cm-1_per_GPa": 6.1, "kinetic_energy_and_motion": "F 98%; stretches Mg–F"}, {"frequency_cm-1": 482, "symmetry": "B3g", "allowed_in": "Raman", "gruneisen_parameter": 0.99, "slope_cm-1_per_GPa": 6.6, "kinetic_energy_and_motion": "Mg 58%, F 42%; stretches Mg–F"}, {"frequency_cm-1": 495, "symmetry": "B1u", "allowed_in": "infrared", "gruneisen_parameter": 1.13, "slope_cm-1_per_GPa": 7.8, "kinetic_energy_and_motion": "Mg 58%, F 42%; stretches Mg–F"}, {"frequency_cm-1": 513, "symmetry": "Ag", "allowed_in": "Raman", "gruneisen_parameter": 1.34, "slope_cm-1_per_GPa": 9.5, "kinetic_energy_and_motion": "F 71%, Mg 29%; stretches Mg–F"}, {"frequency_cm-1": 515, "symmetry": "B1u", "allowed_in": "infrared", "gruneisen_parameter": 1.27, "slope_cm-1_per_GPa": 9.1, "kinetic_energy_and_motion": "F 53%, Mg 46%; stretches Mg–F"}, {"frequency_cm-1": 519, "symmetry": "B2u", "allowed_in": "infrared", "gruneisen_parameter": 1.03, "slope_cm-1_per_GPa": 7.4, "kinetic_energy_and_motion": "F 64%, Mg 36%; stretches Mg–F"}, {"frequency_cm-1": 520, "symmetry": "Ag", "allowed_in": "Raman", "gruneisen_parameter": 0.97, "slope_cm-1_per_GPa": 7.0, "kinetic_energy_and_motion": "Mg 81%, F 19%; stretches Mg–F"}, {"frequency_cm-1": 537, "symmetry": "B1u", "allowed_in": "infrared", "gruneisen_parameter": 0.59, "slope_cm-1_per_GPa": 4.4, "kinetic_energy_and_motion": "Mg 62%, F 37%; stretches Mg–F"}, {"frequency_cm-1": 554, "symmetry": "B3g", "allowed_in": "Raman", "gruneisen_parameter": 0.68, "slope_cm-1_per_GPa": 5.2, "kinetic_energy_and_motion": "Mg 59%, F 40%; stretches Mg–F"}], "bulk_modulus_GPa": 72, "percent_change_of_axes_for_1_percent_of_volume": {"a": 0.21, "b": 0.26, "c": 0.53}}, "structure": {"cell": {"a": 5.834, "b": 12.132, "c": 15.038}, "sites": [["Ba", "4i", 0, 0, 0.1468], ["Ba", "8l", 0, 0.2395, 0.351], ["Mg", "2b", 0, 0.5, 0.5], ["Mg", "4f", 0.2532, 0.5, 0], ["Mg", "4g", 0, 0.2323, 0], ["Mg", "4j", 0.5, 0, 0.2789], ["F", "4i", 0, 0, 0.4113], ["F", "4j", 0.5, 0, 0.1303], ["F", "4j", 0.5, 0, 0.4108], ["F", "8l", 0, 0.2193, 0.1274], ["F", "8n", 0.2507, 0.1123, 0], ["F", "8n", 0.2562, 0.3367, 0], ["F", "16o", 0.2322, 0.3865, 0.2421]], "relaxed_in": "r²SCAN", "starting_structure": "a calculated one from the Materials Project"}, "ground_state": {"method": "r²SCAN", "program": "dft", "energy_above_hull_meV_per_atom": 1, "magnetic_order": "none"}, "notes_on_the_results": {"notes": ["The lowest frequency is too near zero to tell whether the crystal would distort, since for such a vibration a real one under 20 cm⁻¹ can't be told from an imaginary one.", "In its harmonic spectrum, by frozen waves, a mode at Γ or on the zone's boundary is too soft, beside the calculation's noise, to be sure of its frequency or that it's real."]}, "run_times": {"this_property": ["r²SCAN relaxation in a fixed cell, 6 runs (39 atoms, 81 k-points): from 30 s (2 steps) to 49 s (5 steps) on 16 vCPUs (AMD EPYC), summing to 3.9 min.", "r²SCAN DFPT Γ-point phonons with their ground state, 3 runs (39 atoms, 24 k-points): 1.7 to 3.1 min each on 16 vCPUs, summing to 6.9 min.", "Together these used 2.9 vCPU-hours."]}}